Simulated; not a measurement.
{"formula": "Mg2IrAu", "space_group": "P4/mmm", "property": "Bader charges", "method": {"name": "r²SCAN, with Bader's analysis of the density", "program": "our DFT code", "known_error": "In our tests on over 100 crystals, our DFT code's and VASP's mean charges of an element differed by 0.01 e in the median, and by about 0.3 e at most, in perchlorates, where our DFT code's match a calculation with all the electrons."}, "notes": ["A Bader charge is not an oxidation state: in a salt it's usually smaller, and in an alloy it also counts how the atoms share the space.", "Our own script averages the atoms' charges, and gives any maximum of the density on a bond between two like atoms of a non-metal or metalloid to those atoms.", "Electrons between the atoms, as in an electride, count as an atom's unless the density has a maximum there.", "The values leave out spin–orbit coupling."], "caution": "The crystal's structure or ground state is in some doubt; see the notes after the results.", "values": {"mean_charges_e": {"Mg": 1.62, "Ir": -1.87, "Au": -1.37}, "mean_basin_volumes_Å3": {"Mg": 5.1, "Ir": 26.8, "Au": 26.5}}, "structure": {"cell": {"a": 3.234, "c": 6.068}, "sites": [["Mg", "2g", 0, 0, 0.2337], ["Ir", "1c", 0.5, 0.5, 0], ["Au", "1d", 0.5, 0.5, 0.5]], "relaxed_in": "r²SCAN", "starting_structure": "a calculated one from the Alexandria database"}, "ground_state": {"method": "r²SCAN", "program": "our DFT code", "energy_above_hull_meV_per_atom": 0, "magnetic_order": "none"}, "notes_on_the_results": {"notes": ["The remaining notes are on the crystal's structure and ground state.", "Learned potentials relaxed some other structures of this formula and put them higher, and DFT didn't calculate them, so one may still be lower."]}, "run_times": {"this_property": ["Our DFT code, r²SCAN single point with Bader charges (4 atoms, 3,388 k-points): 15 s on 4 vCPUs (AMD EPYC)."]}}